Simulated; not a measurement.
{"property": "formation energy and charge levels of a defect in a 2D semiconductor or insulator", "host": "monolayer PdS₂ (pentagonal)", "formula": "PdS2", "defect": "an adatom of Ni", "symbol": "Ni_ad", "series": ["Adatoms on monolayer PdS₂, with what is put in changing", "Monolayers with Ni as an adatom, with the host changing"], "method": "Plane-wave PAW DFT in our DFT code, on a free-standing monolayer that repeats only in its plane, with no symmetry and no vibrations. r²SCAN+rVV10 made 136 rough relaxations in a cell of 48 sites at one k-point, from different sites, remade bonds, random moves and net spins, and from the lowest neutral shapes among 120 relaxations in the learned potential PET-MAD and in another. r²SCAN+rVV10 relaxed the lowest few at each charge in the main cell of 72 sites at Γ, and HSE06, which has no dispersion here, relaxed the lowest few of those, and each charge's shape at the next. r²SCAN+rVV10 also tried HSE06's lowest. rev-vdW-DF2 relaxed only r²SCAN+rVV10's lowest, or failing that HSE06's. Each of these three functionals has its own lattice, which is held. Forces were brought under 0.025 eV/Å. The charges from −2 to +2 were tried. The screened hybrid is a single point on HSE06's structure. It is r²SCAN with a share of exact exchange that follows the sheet's calculated screening, from 7% at short range to 100% at long range. Spin–orbit coupling is only in the values that name it, which are single points with any moment along the normal. Each listed charge's lowest state in the main cell was tested by our DFT code's search for lower electronic states. A charged cell is corrected to a lone defect by our own form of the dielectric-slab correction (after Komsa and others, Phys. Rev. X 4, 031044), with r²SCAN+rVV10's static polarisabilities and the far atoms' potentials.", "lab_check_and_known_error": "This kind missed its lab check for levels, sites and ionisation energies, and passed it for the type of doping. The levels were measured by tunnelling in Mo and W dichalcogenides on substrates, while these sheets are free, and are themselves uncertain by 0.1 to 0.35 eV. With spin–orbit shifts added, HSE06's one-electron levels missed 21 measured depths by 0.30 eV on average (14% of the gap, against a mark of 10%), mostly by being shallower, and ordered 87% of clearly different pairs rightly. Its charge transition levels missed 12 by 0.29 eV (15%), the screened hybrid's by 0.27 (14%), and both ordered only 55% rightly. HSE06 had the measured type of doping in 24 of 26 cases, and the site, shape or spin in 10 of 14, some of them measured on thicker crystals, and two hosts' ionisation energies missed by 3% on average. Before doubtful measurements were set aside those were 25 of 29, 10 of 15 and, for three hosts, 6%. No formation energy was checked against a measurement. In r²SCAN+rVV10, and mostly in Mo and W dichalcogenides, a cell about twice as large moved formation energies and levels by 0.02 eV on average (under 1% of the mean energy or gap), though a shallow carrier's can move by 0.2. In that functional VASP repeated 49 formation energies to 0.02 eV on average (0.7% of their mean size), and 99 levels to under 0.01 eV (0.3% of the gap). In 59 cases from across this kind, a search with three times the starts found an HSE06 state that was over 0.1 eV lower (4% of a typical gap) at 10 of 195 charges, by up to 0.85 eV, though at none in a Mo or W dichalcogenide.", "definitions": "A defect counts as named while its guests stay near their sites and no other atom leaves its own by most of a bond. Other defects of the same atoms, such as swaps, weren't searched in full. Charge transition levels are thermodynamic, between the lowest shapes and spins found at each charge, and include the weakly screened energy of charging a sheet in vacuum. Of the band gaps, only the screened hybrid's and G₀W₀'s have that energy too, so a level just beyond another method's edge (a negative depth) can be inside a free sheet's gap. The screened hybrid's depths can be a few tenths of an eV too large, as its gap is mostly wider than G₀W₀'s and lacks spin–orbit coupling. A substrate or a dielectric would narrow the gap, and make donors and acceptors shallower. A carrier spreads over the cell if its mean weight on the outer half of the atoms is over 60% of that on all. A charge that is only such a carrier isn't counted, and a method that doesn't hold a charge has no value for its levels. A defect that is positive at mid-gap acts as a donor, and one that is negative as an acceptor, while a neutral one may still be a deep trap. There two charges are given where a level lies within 0.1 eV, and a neutral defect's spread carrier counts as given up. The screening length is 2π times the in-plane polarisability. One-electron levels are Kohn–Sham eigenvalues above that method's valence band, aligned by the far atoms with no charge correction. They're among the ten bands on either side of the last filled one, less those that spread over the cell. Without spin or spin–orbit coupling each holds two electrons. HSE06's solid reservoirs have r²SCAN+rVV10's cells, which are scaled to its own minimum unless they hold layers, chains or molecules. In a limit that is rich in one of the host's elements, the monolayer sets the other's, and no further compound is considered. A method in which the monolayer is unstable against its elements has no such limits. Heights count from the bent sheet, and nearest atoms are in Å from the defect's middle, with z along the normal. Moments are Hirshfeld's. A small v is a vacancy.", "notes": ["HSE06 suits metals poorly, so its formation energies that rest on metallic Pd are less sure, though the levels don't rest on that. In HSE06, r²SCAN+rVV10 and rev-vdW-DF2 that metal has a cohesion of about 3.0, 4.4 and 4.0 eV an atom.", "The functionals differ over magnetic metals, and HSE06 suits them least, so formation energies from metallic Ni are less sure, though the levels don't rest on that. In HSE06, r²SCAN+rVV10 and rev-vdW-DF2 that metal has 0.9, 0.7 and 0.6 μB, and a cohesion of 3.4, 4.8 and 4.9 eV an atom.", "Ni_ad(+1) is counted, in r²SCAN+rVV10 and the runs that start from it, with another shape. There: One Ni lies 0.30 Å beyond the sheet's outer plane of atoms, in a hollow, with 3 S at 2.02, 2.06 and 2.23 Å and 2 Pd at 2.48 and 2.64 Å. Of the host's atoms, these have drawn apart: S–S from 2.10 to 3.30 Å. The sheet bends by 0.6 Å across the cell.", "Ni_ad(-1) is counted, in r²SCAN+rVV10 and the runs that start from it, with another shape. There: One S lies 0.96 Å outwards and 0.41 Å sideways from a site of S, with 1 Ni at 2.09 Å and 2 Pd at 2.35 and 2.41 Å. From it, that site's other neighbours are 1 S at 4.10 Å. One Ni lies 0.37 Å inwards and 1.04 Å sideways from a site of S, with 3 S at 2.09 (×2) and 2.35 Å and 3 Pd at 2.63 (×2) and 2.85 Å. The sheet bends by 0.6 Å across the cell.", "Ni_ad(-1) bends or strains the whole cell, so its energy depends on the cell's size.", "In HSE06 the level to the charge +2 lies well inside the valence band, and isn't listed.", "In HSE06 the level to the charge -2 lies well inside the conduction band, and isn't listed."], "host_values": {"lattice_constants_Å": {"HSE06": [5.427, 5.524], "r²SCAN+rVV10": [5.407, 5.526], "rev-vdW-DF2": [5.435, 5.551]}, "bonds_in_HSE06_Å": {"S–S": [2.08], "Pd–S": [2.31, 2.32]}, "band_gap_eV": {"HSE06": 2.19, "screened hybrid": 2.76, "r²SCAN+rVV10": 1.44, "rev-vdW-DF2": 1.3, "r²SCAN+rVV10 with spin–orbit coupling": 1.41, "G₀W₀ from r²SCAN, on HSE06's structure": 2.49}, "valence_band_from_the_vacuum_eV": {"HSE06": -6.2, "screened hybrid": -6.53, "r²SCAN+rVV10": -5.75, "rev-vdW-DF2": -5.78, "r²SCAN+rVV10 with spin–orbit coupling": -5.75}, "static_screening_length_in_r²SCAN+rVV10_Å": 24.8, "formation_energy_eV_per_formula_unit": {"HSE06": -1.29, "r²SCAN+rVV10": -0.65, "rev-vdW-DF2": -0.58}}, "states": [{"charge": 1, "method": "HSE06", "net_spin_μB": 1, "structure": "One Ni lies 0.86 Å beyond the sheet's outer plane of atoms, in a hollow, with 3 S at 2.35 and 2.42 (×2) Å and 2 Pd at 2.58 and 2.68 Å. The sheet bends by 0.3 Å across the cell.", "largest_moments_μB": ["Ni 0.91"], "Bader_charges_e": ["Ni +0.59"], "charge_correction_eV": 0.77, "nearest_atoms": ["Ni 0.00 0.00 1.25", "S -1.60 -1.53 0.46", "S -0.61 -0.40 -1.04", "S 1.99 1.07 0.39", "Pd 1.60 -1.07 -0.47", "Pd -1.16 1.80 -0.36", "S 1.02 2.42 -0.89", "S -3.26 1.23 0.43"], "next_states_found": [{"higher_by_eV": {"HSE06": 0.86}, "net_spin_μB": 1, "structure": "One Ni lies 0.47 Å beyond the sheet's outer plane of atoms, bridging two atoms, with 3 S at 2.05, 2.09 and 2.42 Å and 2 Pd at 2.49 and 2.75 Å. Of the host's atoms, these have drawn apart: S–S from 2.08 to 3.21 Å. The sheet bends by 0.6 Å across the cell."}]}, {"charge": 0, "method": "HSE06", "net_spin_μB": 2, "structure": "One S lies 0.90 Å outwards and 0.43 Å sideways from a site of S, with 1 Ni at 2.09 Å and 2 Pd at 2.38 Å. One S lies 0.90 Å outwards and 0.43 Å sideways from a site of S, with 1 Ni at 2.09 Å and 2 Pd at 2.38 Å. One Ni lies 0.63 Å inwards and 0.83 Å sideways from a site of S, with 2 S at 2.09 Å and 4 Pd at 2.74 (×2) and 2.83 (×2) Å. Those two sites are 2.08 Å apart. The sheet bends by 0.5 Å across the cell.", "largest_moments_μB": ["Ni 1.44", "S 0.17", "S 0.17"], "Bader_charges_e": ["S -0.51", "S -0.51", "Ni +0.74"], "nearest_atoms": ["S 0.91 -0.87 1.68", "S -0.91 0.87 -1.67", "Ni 0.00 0.00 0.00", "Pd 0.11 -2.78 0.49", "Pd -0.11 2.78 -0.49", "Pd 2.71 -0.06 0.35", "Pd -2.71 0.06 -0.34", "S 1.96 2.14 0.51", "S -1.96 -2.14 -0.51", "S 2.23 -3.49 1.08", "S -2.23 3.49 -1.08", "S 3.26 -2.22 -0.21", "S -3.26 2.22 0.22"], "next_states_found": [{"higher_by_eV": {"HSE06": 0.61}, "net_spin_μB": 0, "structure": "One Ni lies 0.65 Å beyond the sheet's outer plane of atoms, in line with a site of S on the sheet's far side along the normal, with 2 S at 2.04 Å and 2 Pd at 2.68 and 2.78 Å. Of the host's atoms, these have drawn apart: S–S from 2.08 to 2.98 Å. The sheet bends by 0.4 Å across the cell."}]}, {"charge": -1, "method": "HSE06", "net_spin_μB": 1, "structure": "One S lies 0.88 Å outwards and 0.44 Å sideways from a site of S, with 1 Ni at 2.09 Å and 2 Pd at 2.38 Å. One S lies 0.88 Å outwards and 0.44 Å sideways from a site of S, with 1 Ni at 2.09 Å and 2 Pd at 2.38 Å. One Ni lies 0.63 Å inwards and 0.83 Å sideways from a site of S, with 2 S at 2.09 Å and 4 Pd at 2.76 (×2) and 2.87 (×2) Å. Those two sites are 2.08 Å apart. The sheet bends by 0.6 Å across the cell.", "largest_moments_μB": ["Ni 0.91", "S 0.05", "S 0.05"], "Bader_charges_e": ["S -0.55", "S -0.55", "Ni +0.50"], "charge_correction_eV": 0.76, "nearest_atoms": ["S 0.93 -0.85 1.67", "S -0.93 0.85 -1.67", "Ni 0.00 0.00 0.00", "Pd 0.14 -2.81 0.57", "Pd -0.14 2.81 -0.58", "Pd -2.74 0.08 -0.33", "Pd 2.74 -0.07 0.33", "S 1.90 2.09 0.44", "S -1.90 -2.09 -0.45", "S 2.25 -3.50 1.15", "S -2.26 3.50 -1.15", "S 3.27 -2.25 -0.17", "S -3.27 2.25 0.18"], "next_states_found": [{"higher_by_eV": {"HSE06": 0.61}, "net_spin_μB": 3, "structure": "One S lies 1.18 Å outwards and 0.43 Å sideways from a site of S, with 1 Ni at 2.10 Å and 2 Pd at 2.38 and 2.50 Å. From it, that site's other neighbours are 1 S at 4.21 Å. One Ni lies 0.36 Å inwards and 0.77 Å sideways from a site of S, with 2 S at 2.10 and 2.12 Å and 4 Pd at 2.63, 2.77, 2.80 and 2.96 Å. The sheet bends by 0.6 Å across the cell."}]}], "lowest_neutral_shapes_of_the_search": [{"method": "r²SCAN+rVV10, roughly, in the small cell", "above_the_lowest_eV": 0.0, "net_spin_μB": 2, "structure": "One S lies 0.90 Å outwards and 0.42 Å sideways from a site of S, with 1 Ni at 2.07 Å and 2 Pd at 2.40 Å. One S lies 0.90 Å outwards and 0.41 Å sideways from a site of S, with 1 Ni at 2.08 Å and 2 Pd at 2.40 Å. One Ni lies 0.65 Å inwards and 0.82 Å sideways from a site of S, with 2 S at 2.08 Å and 4 Pd at 2.70 (×2) and 2.81 (×2) Å. Those two sites are 2.10 Å apart. The sheet bends by 0.4 Å across the cell."}, {"method": "r²SCAN+rVV10, roughly, in the small cell", "above_the_lowest_eV": 0.35, "net_spin_μB": 0, "structure": "One Ni lies 0.38 Å beyond the sheet's outer plane of atoms, in a hollow, with 3 S at 2.02, 2.05 and 2.19 Å and 2 Pd at 2.49 and 2.71 Å. Of the host's atoms, these have drawn apart: S–S from 2.10 to 3.23 Å. The sheet bends by 0.5 Å across the cell."}, {"method": "r²SCAN+rVV10, roughly, in the small cell", "above_the_lowest_eV": 0.46, "net_spin_μB": 0, "structure": "One Ni lies 0.52 Å beyond the sheet's outer plane of atoms, in line with a site of S on the sheet's far side along the normal, with 2 S at 2.02 and 2.04 Å and 2 Pd at 2.65 Å. Of the host's atoms, these have drawn apart: S–S from 2.10 to 3.02 Å. The sheet bends by 0.4 Å across the cell."}, {"method": "r²SCAN+rVV10, roughly, in the small cell", "above_the_lowest_eV": 1.29, "net_spin_μB": 0, "structure": "One Ni lies 1.36 Å beyond the sheet's outer plane of atoms, bridging two atoms, with 2 S at 2.03 and 2.05 Å and 2 Pd at 2.74 and 3.08 Å. The sheet bends by 0.2 Å across the cell."}], "run_times": ["r²SCAN+rVV10 single point in our DFT code (48 atoms): 17 s on 4 vCPUs (AMD EPYC).", "r²SCAN+rVV10 rough relaxations of the search, up to eight in turn, in our DFT code, 25 runs (49 atoms): 93 to 2,612 s each on 4 vCPUs (AMD EPYC 9755).", "relaxations with a learned potential, and not DFT (49 atoms): 3 s on one shared H100.", "relaxations with the learned potential PET-MAD, and not DFT (49 atoms): 103 s on 16 vCPUs (Intel Xeon).", "r²SCAN+rVV10 single point in our DFT code, 6 runs (72 to 73 atoms): 18 to 121 s each on 16 vCPUs (AMD EPYC, AMD EPYC 9755).", "r²SCAN+rVV10 relaxation in our DFT code, 15 runs (73 atoms): 67 to 230 s each on 16 vCPUs (AMD EPYC 9755, Intel Xeon 6975P-C).", "HSE06 single point in our DFT code (72 atoms): 10 s on one H200.", "HSE06 relaxation in our DFT code, 15 runs (73 atoms): 14 to 33 s each on one H100.", "HSE06 search for a lower electronic state in our DFT code, 4 runs (73 atoms): 36 to 47 s each on one H100.", "r²SCAN+rVV10 search for a lower electronic state in our DFT code, 5 runs (73 atoms): 196 to 375 s each on 16 vCPUs (AMD EPYC 9755, Intel Xeon 6975P-C).", "screened hybrid single point in our DFT code (72 atoms): 20 s on one H100.", "screened hybrid single point with a search for a lower electronic state in our DFT code, 4 runs (73 atoms): 37 to 66 s each on one H100.", "rev-vdW-DF2 single point in our DFT code (72 atoms): 16 s on 16 vCPUs (AMD EPYC).", "rev-vdW-DF2 relaxation with a search for a lower electronic state in our DFT code, 4 runs (73 atoms): 69 to 176 s each on 16 vCPUs (AMD EPYC 9755).", "r²SCAN+rVV10 spin–orbit single point in our DFT code (72 atoms): 13 s on one H100.", "r²SCAN+rVV10 spin–orbit single point with a search for a lower electronic state in our DFT code, 4 runs (73 atoms): 14 to 23 s each on one H100."]}